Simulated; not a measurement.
{"formula": "Hf4Ru3Rh", "space_group": "Pmmm", "property": "Mössbauer parameters", "of": {"nucleus": "99Ru"}, "method": {"name": "r²SCAN", "program": "dft", "known_error": "In our tests its isomer shifts missed 11 measured ones by 0.06 mm/s on average, of a range of 1.9."}, "notes": ["The parameters are for atoms at rest. Velocities are for the γ ray of 89.4 keV. The coupling is eQVzz, for the excited level's tabulated quadrupole moment Q of +231 mb (Stone, IAEA, INDC(NDS)-0833, 2021). A site's number counts its element's sites in the structure's order.", "The isomer shift is against Ru metal, from the density at the nucleus by a straight line that is fitted to the measured shifts of 11 sites. Four of those are complex ions, which we calculated in salts of our own choice. We haven't compared this nucleus's calculated couplings with measured ones.", "Spin–orbit coupling is left out, which can move the gradients at and beside Hf. In our tests it moved some heavy elements' by next to nothing, and Bi's in Bi₂Se₃ by over half."], "structure": {"cell": {"a": 3.247, "b": 4.567, "c": 9.13}, "sites": [["Hf", "1a", 0, 0, 0], ["Hf", "1c", 0, 0, 0.5], ["Hf", "2r", 0, 0.5, 0.2481], ["Ru", "1f", 0.5, 0.5, 0], ["Ru", "2s", 0.5, 0, 0.2509], ["Rh", "1h", 0.5, 0.5, 0.5]], "relaxed_in": "r²SCAN", "starting_structure": "a calculated one from the Alexandria database"}, "values": {"sites": {"Ru1": {"isomer_shift_mm_per_s": -0.11, "quadrupole_coupling_mm_per_s": 0.06, "Vzz_1e21_V_per_m2": 0.8, "asymmetry": 0.64, "Vzz_axis": "along a"}, "Ru2": {"isomer_shift_mm_per_s": -0.11, "quadrupole_coupling_mm_per_s": -0.05, "Vzz_1e21_V_per_m2": -0.63, "asymmetry": 0.32, "Vzz_axis": "along a"}}, "mean_isomer_shift_mm_per_s": -0.11}, "ground_state": {"method": "r²SCAN", "program": "dft", "energy_above_hull_meV_per_atom": 24, "magnetic_order": "none"}, "notes_on_the_results": {"notes": ["By Löwdin's projections, Ru1's d orbitals hold 7.42 electrons, and dxy + dx²−y² − (dxz + dyz)/2 − dz² is +0.03, with z along the axis of Vzz; Ru2's d orbitals hold 7.43 electrons, and dxy + dx²−y² − (dxz + dyz)/2 − dz² is +0.02, with z along the axis of Vzz. These counts move charge from anions to cations, so they compare only between sites with like neighbours, and to about 0.03 electron. A positive imbalance makes Vzz more positive, but uneven p orbitals, which aren't counted, often outweigh it."]}, "run_times": {"this_property": ["r²SCAN single point with electric field gradients, 2 runs (8 atoms): 11 s (1,300 k-points) and 20 s (2,808 k-points) on 16 vCPUs (AMD EPYC).", "r²SCAN single point (8 atoms, 640 k-points): 55 s on 4 vCPUs (Intel Xeon).", "Together these used 12 vCPU-minutes."]}}